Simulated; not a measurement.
{"formula": "Ti3NbAl2C2", "space_group": "P3m1", "property": "surface energy and work function", "of": {"face": "(0 0 0 1)", "terminations": ["Al, with Ti at 2.27 Å, C at 3.42 Å, Ti at 4.58 Å, Al at 6.84 Å and Nb at 9.12 Å beneath it as cut", "Ti, with C at 1.13 Å and Nb at 2.42 Å beneath it as cut"]}, "method": {"name": "r²SCAN on a slab", "program": "dft", "known_error": "In our r²SCAN tests, work functions were 0.2 eV too low on average and up to 0.7 (37 faces of 16 crystals), and five elements' mean surface energies within 21% of measurement; compounds' are untested."}, "notes": ["The surface stress is rough: in our test on one face of a metal, it went from 0.8 to 1.9 N/m with the mesh and the thickness.", "The cut breaks 37.0 Ti–Al (2.89 Å) bonds per nm², for the two new faces together.", "The slab's two sides differ, so its energy and stress are their means, and any pair of numbers is in the order of the terminations.", "The slab is bare and stoichiometric. A learned potential (PET-OMat) chose its cut and starting positions, from which r²SCAN relaxed it, with its middle held. A reconstruction may have been missed, and no other thickness was tried."], "structure": {"cell": {"a": 3.059, "c": 13.828}, "sites": [["Ti", "1a", 0, 0, 0], ["Ti", "1a", 0, 0, 0.3298], ["Ti", "1b", "1/3", "2/3", 0.4962], ["Nb", "1b", "1/3", "2/3", 0.8247], ["Al", "1a", 0, 0, 0.66], ["Al", "1b", "1/3", "2/3", 0.1653], ["C", "1c", "2/3", "1/3", 0.4126], ["C", "1c", "2/3", "1/3", 0.9184]], "relaxed_in": "r²SCAN", "starting_structure": "a calculated one from the Materials Project", "slab": {"atoms": 8, "thickness_A": 13.8, "surface_cell": {"a": 3.06, "b": 3.06, "gamma": 120.0}}}, "values": {"mean_surface_energy_J_per_m2": 2.15, "work_function_eV": [4.25, 4.58], "mean_tensile_surface_stress_averaged_over_directions_N_per_m": 1.5, "outer_atoms_move_out_from_slab_middle_A": [{"Al": -0.04}, {"Ti": -0.02}]}, "ground_state": {"method": "r²SCAN", "program": "dft", "energy_above_hull_meV_per_atom": 7, "magnetic_order": "none"}, "notes_on_the_results": {"notes": ["Another cut of this face gives 2.2 J/m², as the mean of its two sides."]}, "run_times": {"this_property": ["The learned potential PET-OMat, first guess at the structure, which DFT may not use (8 atoms): 8 s on 4 vCPUs (Intel Xeon).", "The learned potential PET-OMat, screening and relaxations of candidate slabs, 3 runs (at most 112 atoms): from 62 s (1 face) to 4.4 min (14 faces) on 16 vCPUs (AMD EPYC), summing to 7.1 min.", "r²SCAN relaxation in a fixed cell, 3 runs (cell with vacuum): from 24 s (8 atoms, 144 k-points, 4 steps) to 14 min (32 atoms, 36 k-points, 5 steps) on 4 vCPUs, summing to 15 min.", "r²SCAN relaxation in a fixed cell (32 atoms, 36 k-points, cell with vacuum, 5 steps): 5 s on one H100 GPU.", "r²SCAN single point, 7 runs: from 13 s (8 atoms, 324 k-points, cell with vacuum) to 3.9 min (32 atoms, 72 k-points, cell with vacuum) on 4 vCPUs, summing to 12 min.", "r²SCAN relaxation in a fixed cell (64 atoms, 18 k-points, cell with vacuum, 6 steps): 2.8 min on 16 vCPUs (Intel Xeon).", "r²SCAN single point, 2 runs: 37 s (16 atoms, 900 k-points) and 1.8 min (64 atoms, 36 k-points, cell with vacuum) on 16 vCPUs.", "Together these used 5.1 vCPU-hours and 5 s of an H100.", "These runs were for 5 cuts of its faces together."]}}